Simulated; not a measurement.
{"material": "Fm-3m Ag(110) on P6₃/m Nb₃S₄(10-10)", "family": "joints between two conductors", "design": {"substrate": "Nb3S4", "film": "Ag", "fit": 1}, "method": "One abrupt interface between two stoichiometric slabs in vacuum, at 0 K, with the film strained to the substrate. Indices are on the axes of each space group's standard setting. Each crystal was relaxed beforehand in r²SCAN+rVV10 in VASP. The learned potential PET-MAD ranked its faces and endings, and with D3 chose the arrangement, and but for magnetic metals and some other magnets set the film's thinning and inner displacements and each slab's far face, which DFT holds as they are. r²SCAN+rVV10 in our DFT code (PAW, 480 eV, dipole correction) relaxed up to 6 Å on each side of the interface, and the same atoms of each slab alone, for up to three pairs of endings. The values are those of the pair with the highest work of separation less the cost of its two cuts, which is the potential's less what the bare slabs gain in DFT.", "check_against_measurements": {"summary": "The works were compared with published values for 30 pairs. The 6 pairs of solid elements, whose values rest on estimated surface energies, were 0.27 J/m² off (root mean square), but the 24 of a metal on a carbide, nitride or boride, mostly measured as liquid drops and then raised by 28% (the median by which the solid metals' calculated surface energies exceed their liquids' measured surface tensions), were 1.3 J/m² too high on average, and their differences hardly beat predicting none (1.15 against 1.26 J/m²). The work functions of 41 faces, nearly all of elements, were 0.31 eV off, and 0.11 eV too low on average. Works between other compounds, and the distance, are unchecked. About a fifth of the library was added after this comparison: most of its magnets, ordered alloys and semimetals, every crystal of over 24 atoms, and those with Pr, Nd or a noble gas.", "properties": {"work of separation": {"bar": "missed, with an error in a change of 1.18 J/m², against a bar of 0.45 and 1.44 for predicting no change", "least_change_taken_as_resolved": "1.45 J/m²"}, "contact potential": {"bar": "missed, with an error in a change of 0.41 eV, against a bar of 0.30 and 0.82 for predicting no change", "least_change_taken_as_resolved": "0.45 eV"}}}, "warnings": ["Nothing tests how far the two crystals would react in time, or whether this interface could be grown. Other faces, endings or oxygen contents can give very different values."], "substrate": {"formula": "Nb3S4", "space_group": "P6_3/m", "lattice_lengths_A": [9.586, 9.586, 3.385], "face": "(10-10)", "cells_in_the_ending": 1, "outer_planes_before_relaxing": "Nb, S at 0.5 Å, S at 1.4 Å, Nb at 1.9 Å", "on_the_relaxed_bare_face": "each element's outermost atom lies at a depth of 0.0 Å for Nb and 0.2 Å for S", "bare_work_function_eV": 3.64}, "film": {"formula": "Ag", "space_group": "Fm-3m", "lattice_lengths_A": [4.083, 4.083, 4.083], "face": "(110)", "cells_in_the_ending": 1, "outer_planes_before_relaxing": "Ag, Ag at 1.4 Å, Ag at 2.9 Å", "note": "The lattice lengths are the unstrained crystal's, and the bare levels the strained film's.", "bare_work_function_eV": 4.18}, "fit": "8 cells of Ag(110) on 3 of Nb₃S₄(10-10), with [1-12] along [0001], in 97.3 Å² and 148 atoms; the film is strained by +1.7% and +1.5% in the plane and −1.0% along its normal", "values": {"work_of_separation_J_per_m2": 1.27, "shortest_distance_across_A": 2.59, "contact_potential_eV": 0.55}, "standard_errors": {}, "definitions": {"work_of_separation_J_per_m2": "The energy to part the interface into two relaxed slabs, with the film still strained.", "shortest_distance_across_A": "The shortest distance between an atom of the substrate and one of the film.", "contact_potential_eV": "The film's work function less the substrate's, on the bare faces that join."}, "search": ["the learned potential PET-MAD, with D3's dispersion, relaxed 32 placings of 2 pairs of endings, and has a work of separation of 1.46 J/m² for this one", "Nb₃S₄ ends, before relaxing and in one cell of its face, in Nb, S at 0.5 Å, S at 1.4 Å, Nb at 1.9 Å"], "other_endings": ["in the same DFT with Nb₃S₄ ending in S, S₂ at 0.4 Å, Nb at 0.7 Å, Nb₂ at 1.8 Å, which ranks 0.11 J/m² behind: contact potential −0.90 eV and work of separation 1.15 J/m², with a bare work function of 5.08 eV for Nb₃S₄ and Ag–S nearest across (its joined cell's furthest atom, of Ag, moved 0.23 Å)"], "bonding": "shortest distance across 2.59 Å (Ag–S, the film's atom first); contacts within 1.17 times their covalent radii and 0.7 Å of both atoms' shortest: Ag–S 4.1 per nm² at 2.59–2.66 Å, Ag–Nb 8.2 per nm² at 2.63–3.33 Å", "structure": {"cell_A": [[-10.154, 0.0, 0.0], [-3.385, -9.586, 0.0], [0.0, 0.0, 40.32]], "symbols": "S S S Nb Nb Nb Nb S S S Nb S S Nb S S S Nb Nb Nb Nb S S S Nb S S Nb S S S Nb Nb Nb Nb S S S Nb S S Nb S S S Nb Nb Nb Nb S S S Nb S S Nb S S S Nb Nb Nb Nb S S S Nb S S Nb S S S Nb Nb Nb Nb S S S Nb S S Nb Ag Ag Ag Ag Ag Ag Ag Ag Ag Ag Ag Ag Ag Ag Ag Ag Ag Ag Ag Ag Ag Ag Ag Ag Ag Ag Ag Ag Ag Ag Ag Ag Ag Ag Ag Ag Ag Ag Ag Ag Ag Ag Ag Ag Ag Ag Ag Ag Ag Ag Ag Ag Ag Ag Ag Ag Ag Ag Ag Ag Ag Ag Ag Ag", "substrate_atoms": 84, "positions_from_the_learned_potential_A": [[-7.61, -7.8, 6.76], [-9.31, -4.82, 7.04], [-9.31, -1.31, 7.26], [-7.61, -3.04, 7.68], [-9.31, -8.45, 8.39], [-7.62, -6.13, 8.55], [-9.31, -2.01, 9.68], [-7.62, -3.82, 9.94], [-7.62, -0.07, 9.93], [-9.31, -6.79, 10.22], [-9.31, -8.91, 11.76], [-9.31, -1.76, 12.22], [-7.62, -7.82, 13.18], [-7.62, -0.68, 13.63], [-7.62, -2.86, 15.08], [-9.31, -9.59, 15.47], [-9.31, -5.89, 15.56], [-7.62, -7.66, 15.79], [-9.3, -3.54, 16.73], [-7.62, -1.27, 16.98], [-9.3, -6.76, 17.89], [-7.61, -8.52, 18.13], [-7.6, -4.82, 18.24], [-9.3, -1.96, 18.64], [-9.27, -4.17, 20.08], [-9.31, -6.65, 20.5], [-7.66, -3.12, 21.59], [-7.66, -5.56, 21.93], [-4.23, -7.8, 6.76], [-5.92, -4.82, 7.04], [-5.92, -1.31, 7.26], [-4.23, -3.04, 7.68], [-5.92, -8.45, 8.39], [-4.23, -6.13, 8.55], [-5.92, -2.01, 9.68], [-4.23, -3.82, 9.94], [-4.23, -0.07, 9.93], [-5.93, -6.79, 10.22], [-5.92, -8.91, 11.76], [-5.92, -1.76, 12.22], [-4.23, -7.82, 13.18], [-4.23, -0.68, 13.63], [-4.23, -2.86, 15.08], [-5.92, -9.59, 15.47], [-5.92, -5.89, 15.56], [-4.23, -7.66, 15.79], [-5.93, -3.54, 16.73], [-4.24, -1.27, 16.98], [-5.91, -6.75, 17.9], [-4.23, -8.52, 18.13], [-4.25, -4.8, 18.22], [-5.93, -1.95, 18.64], [-5.94, -4.1, 20.13], [-5.88, -6.54, 20.6], [-4.21, -2.93, 21.46], [-4.13, -5.3, 21.89], [-11.0, -7.8, 6.76], [-2.54, -4.82, 7.04], [-2.54, -1.31, 7.26], [-11.0, -3.04, 7.68], [-12.69, -8.45, 8.39], [-11.0, -6.13, 8.55], [-2.54, -2.01, 9.68], [-11.0, -3.82, 9.94], [-0.85, -0.07, 9.93], [-2.54, -6.79, 10.22], [-12.69, -8.91, 11.76], [-2.54, -1.76, 12.22], [-11.0, -7.82, 13.18], [-0.85, -0.68, 13.63], [-11.0, -2.86, 15.08], [-12.69, -9.59, 15.47], [-2.54, -5.89, 15.56], [-11.0, -7.66, 15.79], [-2.54, -3.54, 16.72], [-0.83, -1.27, 16.98], [-2.56, -6.75, 17.89], [-11.01, -8.5, 18.13], [-11.0, -4.82, 18.22], [-2.54, -1.93, 18.62], [-2.56, -4.1, 20.02], [-2.61, -6.61, 20.5], [-10.98, -3.07, 21.47], [-11.06, -5.48, 21.73], [-0.82, -1.55, 33.56], [-3.35, -8.74, 32.28], [-0.81, -1.54, 30.78], [-3.35, -8.73, 29.38], [-0.8, -1.53, 27.93], [-3.34, -8.68, 26.47], [-0.77, -1.51, 25.06], [-3.41, -8.77, 23.62], [-4.2, -3.94, 33.56], [-3.35, -1.55, 32.28], [-4.2, -3.94, 30.78], [-3.35, -1.54, 29.38], [-4.19, -3.95, 27.97], [-3.35, -1.63, 26.51], [-4.16, -4.06, 25.11], [-3.51, -1.58, 23.64], [-5.89, -1.55, 33.56], [-8.43, -8.74, 32.28], [-5.89, -1.54, 30.78], [-8.43, -8.73, 29.38], [-5.88, -1.52, 27.96], [-8.45, -8.69, 26.52], [-5.89, -1.44, 25.1], [-8.29, -8.64, 23.68], [-9.28, -3.94, 33.56], [-8.43, -1.55, 32.28], [-9.27, -3.94, 30.78], [-8.43, -1.54, 29.38], [-9.27, -3.93, 27.93], [-8.42, -1.53, 26.49], [-9.26, -3.92, 25.04], [-8.41, -1.53, 23.65], [-2.51, -6.34, 33.56], [-1.66, -3.94, 32.28], [-2.5, -6.34, 30.78], [-1.66, -3.94, 29.38], [-2.52, -6.34, 27.9], [-1.63, -3.96, 26.56], [-2.52, -6.33, 24.63], [-1.71, -3.79, 23.83], [-5.89, -8.74, 33.56], [-5.04, -6.34, 32.28], [-5.89, -8.73, 30.78], [-5.04, -6.34, 29.38], [-5.9, -8.75, 27.95], [-5.03, -6.38, 26.58], [-5.92, -8.94, 25.11], [-5.34, -6.65, 23.83], [-7.58, -6.34, 33.56], [-6.74, -3.94, 32.28], [-7.58, -6.34, 30.78], [-6.74, -3.94, 29.38], [-7.59, -6.33, 27.98], [-6.7, -3.9, 26.6], [-7.58, -6.25, 25.2], [-6.56, -3.86, 23.88], [-10.97, -8.74, 33.56], [-10.12, -6.34, 32.28], [-10.97, -8.73, 30.78], [-10.12, -6.34, 29.38], [-10.99, -8.75, 27.92], [-10.18, -6.35, 26.6], [-11.01, -8.74, 24.97], [-9.92, -6.42, 23.9]], "relaxed_positions_A": [[-7.61, -7.8, 6.76], [-9.31, -4.82, 7.04], [-9.31, -1.31, 7.26], [-7.61, -3.04, 7.68], [-9.31, -8.45, 8.39], [-7.62, -6.13, 8.55], [-9.31, -2.01, 9.68], [-7.62, -3.82, 9.94], [-7.62, -0.07, 9.93], [-9.31, -6.79, 10.22], [-9.31, -8.91, 11.76], [-9.31, -1.76, 12.22], [-7.62, -7.82, 13.18], [-7.62, -0.68, 13.63], [-7.62, -2.86, 15.08], [-9.31, -9.59, 15.47], [-9.31, -5.89, 15.56], [-7.62, -7.66, 15.79], [-9.3, -3.55, 16.72], [-7.62, -1.25, 16.98], [-9.31, -6.74, 17.9], [-7.61, -8.49, 18.15], [-7.6, -4.81, 18.26], [-9.3, -1.95, 18.63], [-9.28, -4.17, 20.12], [-9.33, -6.64, 20.51], [-7.68, -3.08, 21.61], [-7.67, -5.58, 21.95], [-4.23, -7.8, 6.76], [-5.92, -4.82, 7.04], [-5.92, -1.31, 7.26], [-4.23, -3.04, 7.68], [-5.92, -8.45, 8.39], [-4.23, -6.13, 8.55], [-5.92, -2.01, 9.68], [-4.23, -3.82, 9.94], [-4.23, -0.07, 9.93], [-5.93, -6.79, 10.22], [-5.92, -8.91, 11.76], [-5.92, -1.76, 12.22], [-4.23, -7.82, 13.18], [-4.23, -0.68, 13.63], [-4.23, -2.86, 15.08], [-5.92, -9.59, 15.47], [-5.92, -5.89, 15.56], [-4.23, -7.66, 15.79], [-5.93, -3.54, 16.73], [-4.24, -1.25, 16.98], [-5.91, -6.74, 17.91], [-4.23, -8.5, 18.14], [-4.26, -4.78, 18.24], [-5.94, -1.94, 18.63], [-5.94, -4.09, 20.18], [-5.88, -6.54, 20.61], [-4.2, -2.94, 21.49], [-4.11, -5.33, 21.89], [-11.0, -7.8, 6.76], [-2.54, -4.82, 7.04], [-2.54, -1.31, 7.26], [-11.0, -3.04, 7.68], [-12.69, -8.45, 8.39], [-11.0, -6.13, 8.55], [-2.54, -2.01, 9.68], [-11.0, -3.82, 9.94], [-0.85, -0.07, 9.93], [-2.54, -6.79, 10.22], [-12.69, -8.91, 11.76], [-2.54, -1.76, 12.22], [-11.0, -7.82, 13.18], [-0.85, -0.68, 13.63], [-11.0, -2.86, 15.08], [-12.69, -9.59, 15.47], [-2.54, -5.89, 15.56], [-11.0, -7.66, 15.79], [-2.54, -3.54, 16.72], [-0.83, -1.25, 16.98], [-2.56, -6.73, 17.89], [-11.01, -8.49, 18.14], [-11.0, -4.8, 18.22], [-2.54, -1.92, 18.61], [-2.56, -4.09, 20.05], [-2.6, -6.6, 20.49], [-11.0, -3.06, 21.48], [-11.08, -5.5, 21.76], [-0.81, -1.55, 33.48], [-3.34, -8.74, 32.2], [-0.8, -1.54, 30.71], [-3.34, -8.73, 29.31], [-0.79, -1.53, 27.91], [-3.33, -8.68, 26.47], [-0.75, -1.51, 25.06], [-3.39, -8.75, 23.67], [-4.19, -3.94, 33.48], [-3.34, -1.55, 32.2], [-4.19, -3.94, 30.71], [-3.34, -1.54, 29.31], [-4.18, -3.96, 27.93], [-3.34, -1.64, 26.47], [-4.14, -4.05, 25.08], [-3.5, -1.58, 23.63], [-5.88, -1.55, 33.48], [-8.42, -8.74, 32.2], [-5.88, -1.54, 30.71], [-8.42, -8.73, 29.31], [-5.87, -1.52, 27.93], [-8.44, -8.69, 26.51], [-5.88, -1.44, 25.1], [-8.29, -8.66, 23.72], [-9.27, -3.94, 33.48], [-8.42, -1.55, 32.2], [-9.27, -3.94, 30.71], [-8.42, -1.54, 29.31], [-9.26, -3.94, 27.9], [-8.42, -1.54, 26.47], [-9.24, -3.92, 25.02], [-8.38, -1.52, 23.65], [-2.5, -6.34, 33.48], [-1.65, -3.94, 32.2], [-2.5, -6.34, 30.71], [-1.65, -3.94, 29.31], [-2.51, -6.33, 27.88], [-1.63, -3.96, 26.53], [-2.49, -6.31, 24.64], [-1.7, -3.76, 23.82], [-5.88, -8.74, 33.48], [-5.04, -6.34, 32.2], [-5.88, -8.73, 30.71], [-5.03, -6.34, 29.31], [-5.89, -8.77, 27.92], [-5.02, -6.38, 26.55], [-5.91, -8.93, 25.12], [-5.34, -6.63, 23.84], [-7.58, -6.34, 33.48], [-6.73, -3.94, 32.2], [-7.57, -6.34, 30.71], [-6.73, -3.94, 29.31], [-7.57, -6.33, 27.95], [-6.69, -3.88, 26.56], [-7.57, -6.24, 25.2], [-6.55, -3.86, 23.85], [-10.96, -8.74, 33.48], [-10.11, -6.34, 32.2], [-10.96, -8.73, 30.71], [-10.11, -6.34, 29.31], [-10.98, -8.75, 27.91], [-10.17, -6.35, 26.58], [-11.0, -8.73, 25.0], [-9.89, -6.42, 23.91]], "largest_force_eV_per_A": 0.016}, "run_times": ["structure search with the learned potential PET-MAD and D3 (148 atoms): 226 s on 16 vCPUs (Intel Xeon).", "r²SCAN+rVV10 relaxation of a slab in our DFT code, 5 runs (64 to 148 atoms): 49 to 539 s each on 16 vCPUs (AMD EPYC, Intel Xeon).", "r²SCAN+rVV10 single point of a slab in our DFT code, 2 runs (148 atoms): 229 to 237 s each on 60 vCPUs (AMD EPYC, Intel Xeon).", "r²SCAN+rVV10 single point of a slab in our DFT code, 3 runs (64 to 84 atoms): 67 to 90 s each on 16 vCPUs (AMD EPYC)."]}